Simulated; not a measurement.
{"material": "amorphous Y₃₅Si₃₀B₂₇Al₈ oxide", "nominal_atomic_percent": {"Al": 3.02, "B": 10.19, "O": 62.26, "Si": 11.32, "Y": 13.21}, "how_its_cells_were_made": "The learned potential PET-MAD-S 1.6 cooled 6 melts of about 98 atoms (starting temperature 3900 to 4400 K) at 110 to 120 K/ps, with its pressure corrected to DFT's, to 45% of their starting temperature, and then to 300 K in a few ps. VASP, in r²SCAN+rVV10 without spin, then relaxed each glass's atoms and volume at 0 K. Springs kept the hot anions from pairing. So fast a quench leaves more disorder than a real glass has, and the composition may really crystallise or unmix.", "cell": "Number 5 of 6. One cell's values scatter about the glass's.", "atoms_in_the_cell": {"Al": 3, "B": 10, "O": 63, "Si": 12, "Y": 13}, "structure": {"method": "A learned potential's quench, last relaxed in r²SCAN+rVV10 by our DFT code.", "cubic_cell_side_angstrom": 10.869, "positions_angstrom": {"Al": [[9.65, 6.47, 9.3], [1.98, 6.8, 8.62], [9.98, 2.16, 6.53]], "B": [[1.34, 9.48, 8.29], [3.2, 0.53, 10.14], [5.6, 8.2, 7.33], [0.68, 4.42, 9.31], [1.92, 5.49, 3.08], [3.67, 0.89, 2.52], [3.41, 9.28, 0.56], [3.04, 7.84, 2.51], [8.45, 0.58, 8.52], [4.09, 4.25, 6.93]], "O": [[0.8, 1.89, 6.24], [1.37, 4.8, 2.09], [6.73, 10.19, 3.83], [9.32, 0.15, 2.79], [7.44, 5.14, 5.8], [9.4, 1.25, 7.83], [4.85, 0.79, 3.3], [3.4, 6.09, 9.35], [9.48, 8.29, 8.99], [9.91, 7.19, 0.19], [2.91, 0.58, 5.72], [9.81, 9.84, 0.52], [2.75, 10.83, 2.87], [8.41, 5.43, 10.21], [3.67, 1.86, 1.61], [2.44, 1.65, 10.03], [4.07, 8.23, 3.26], [1.98, 6.88, 6.84], [6.97, 4.78, 2.82], [5.82, 6.6, 4.3], [9.47, 3.82, 6.36], [9.01, 6.15, 7.66], [0.54, 0.26, 4.19], [4.15, 3.73, 8.23], [9.77, 5.63, 3.56], [4.36, 0.45, 9.44], [10.05, 8.23, 2.92], [4.98, 5.88, 1.63], [4.54, 5.42, 6.54], [7.02, 7.31, 1.99], [2.59, 8.44, 1.35], [9.28, 9.97, 5.26], [0.45, 9.06, 7.17], [7.62, 8.69, 10.79], [4.66, 8.52, 6.39], [4.7, 9.02, 0.32], [1.3, 3.67, 8.41], [7.59, 3.93, 8.24], [8.11, 0.89, 9.82], [2.23, 6.83, 3.05], [5.68, 8.38, 8.66], [2.26, 4.99, 4.36], [7.73, 10.37, 7.99], [2.72, 10.4, 0.16], [2.2, 8.68, 5.07], [0.49, 5.85, 9.07], [3.82, 3.93, 0.02], [0.21, 4.03, 10.54], [9.31, 1.73, 4.93], [5.82, 5.21, 9.7], [2.09, 2.41, 4.0], [4.42, 3.77, 3.61], [7.05, 3.22, 0.04], [9.41, 3.38, 2.01], [0.31, 1.31, 1.17], [10.71, 7.37, 5.39], [6.82, 0.12, 1.35], [7.07, 2.09, 2.96], [1.68, 10.74, 8.32], [8.27, 7.45, 4.72], [6.78, 7.58, 6.71], [1.74, 8.45, 9.09], [3.42, 3.34, 6.09]], "Si": [[9.79, 7.15, 4.06], [1.61, 1.2, 5.0], [1.13, 8.07, 6.08], [7.02, 6.66, 5.4], [6.17, 6.15, 2.7], [3.13, 3.57, 4.48], [7.27, 4.33, 9.8], [4.2, 4.71, 9.57], [6.43, 0.61, 2.88], [9.74, 0.29, 4.33], [8.42, 4.76, 7.1], [9.26, 8.61, 10.56]], "Y": [[10.1, 5.26, 1.33], [8.49, 3.64, 3.89], [8.06, 9.18, 2.34], [8.93, 1.54, 0.95], [3.6, 6.82, 5.17], [6.27, 10.4, 9.86], [4.11, 9.96, 4.67], [8.88, 8.79, 6.93], [0.73, 10.28, 1.88], [2.45, 1.84, 7.87], [5.87, 7.25, 10.78], [1.78, 2.84, 0.83], [5.36, 3.49, 1.66]]}}, "density": {"method": "The volume that VASP's r²SCAN+rVV10 gave after the learned potential's quench.", "known_error": "It was 4% from the measured density (root mean square) in 45 oxide glasses and dense films.", "g_per_cm3": 3.48}, "thermal_conductivity": {"method": "Calculated by the harmonic theory of Allen and Feldman, in r²SCAN+rVV10 without spin, by our plane-wave PAW DFT code. That relaxed the cell's atoms again at its volume, to 0.003 eV/Å, and found its force constants by perturbation theory, at 500 eV and Γ. They were interpolated to 4×4×4 wavevectors, with the long-ranged forces of the Born charges. A mode's diffusivity sums its couplings to the others by the heat flux, and we gave that sum's delta function a Gaussian's standard deviation of 1.4 meV, which is four spacings of the lower half of the modes. The modes have Bose–Einstein statistics, and the structure is frozen at every temperature. Anharmonicity, the long free paths of sound waves, any electrons' heat and a film's interfaces are left out.", "known_error": "It usually reads low, and it failed its check on films. For about 55 bulk oxide glasses at room temperature, it gave a median 0.8 of the measured value, and 0.65 to 1.1 for eight in ten. About a quarter of those were measured as diffusivities, which we multiplied by our own heat capacities. For 19 oxide and nitride films the median was 0.8 too, but that range was 0.5 to 1.6, and it predicted the changes between one laboratory's films no better than assuming none. In–Zn and In–Ga–Zn oxides read 0.45 to 0.75, and no oxide of Hf or Zr could be checked. Other temperatures are nearly unchecked, and the cold values can be much lower still, as Si₃N₄'s was at 100 K.", "at_300_k_w_per_m_k": 0.731, "along_x_y_and_z_at_300_k_w_per_m_k": [0.689, 0.766, 0.739], "by_temperature_w_per_m_k": {"100 K": 0.406, "150 K": 0.543, "200 K": 0.63, "250 K": 0.689, "300 K": 0.731, "400 K": 0.788, "500 K": 0.822, "600 K": 0.845}}, "dielectric_response": {"method": "Perturbation theory in r²SCAN+rVV10 by our DFT code, on a shifted 2×2×2 mesh, with the ions' part from the harmonic modes at Γ. One soft mode can dominate that part in a cell.", "known_error": "These weren't themselves checked against measurements. In 356 oxide cells both constants were a median 2% above those of a method in VASP, whose static constant erred by about 25% against measured oxides. That one was 1.6 to 1.8 times too high for five of nine films with much La or Zr, and only 0.4 to 0.6 of the four highest measured constants, those of Nb₂O₅, SrTa₂O₆, LaLuO₃ and a bismuth borate.", "electronic_dielectric_constant": 2.87, "static_dielectric_constant": 9.38, "mean_born_charges_e": {"Al": 2.83, "B": 2.27, "O": -1.86, "Si": 3.18, "Y": 3.7}}, "run_times": ["r²SCAN+rVV10 relaxation, perturbation theory with a field and Allen–Feldman sums in our DFT code (101 atoms): 487 s on 16 vCPUs (AMD EPYC)."]}